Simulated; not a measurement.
{"formula": "Ga3AlN4", "space_group": "Cm", "property": "point defect", "of": {"defect": "N on Al's site"}, "method": {"name": "HSE06 supercell at one k-point, with the atoms held where r²SCAN left them after a search in PBEsol, and corrected for its size", "program": "VASP 6.6.1, with our DFT code for the band gap and the permittivities, and pydefect 0.10.1 for the correction", "known_error": "This sort of defect wasn't checked systematically, but donors' levels deeper than 0.1 eV were 0.3 eV from measured ones on average, and anion vacancies' 0.5 eV."}, "notes": ["Charges from +2 to −2 were calculated, in a supercell of 72 atoms whose images lie 9.5 Å apart. There, at one mean-value k-point, away from Γ, VASP relaxed 17 defect structures with PBEsol, and then, with r²SCAN, the best at each charge that the defect held. A relaxation stops, often at its first step in the second functional, once it is predicted to gain under 4 meV more in the first or 8 meV in the second, and that gain is counted. One that runs out of steps may have up to 50 meV left. The size correction (after Kumagai and Oba) uses a static permittivity of 9.0 to 10.1 by axis.", "Only the nearest neighbours are listed, so longer bonds may be left out.", "The remaining notes are on the crystal's structure and ground state.", "The gap in r²SCAN is typically 20 to 30% too narrow, by our tests."], "caution": "Some of these results are doubtful; see the notes after them.", "structure": {"cell": {"a": 11.647, "b": 3.164, "c": 5.477, "beta": 118.05}, "sites": [["Ga", "2a", 0, 0, 0], ["Ga", "2a", 0.2487, 0, 0.5817], ["Ga", "2a", 0.498, 0, 0.4964], ["Al", "2a", 0.7482, 0, 0.0808], ["N", "2a", 0.1908, 0, 0.1837], ["N", "2a", 0.4379, 0, 0.7712], ["N", "2a", 0.6879, 0, 0.6937], ["N", "2a", 0.9332, 0, 0.2651]], "relaxed_in": "r²SCAN", "starting_structure": "an ordered model of a disordered alloy, made by putting other elements into a structure from the Materials Project or the Crystallography Open Database and relaxing it with the learned potential PET-OMat"}, "values": {"host_band_gap_eV": 3.73, "stable_charges": [2, 1, 0, -1, -2], "transition_levels": [{"charges": "+2/+1", "above_valence_band_eV": 0.65, "below_conduction_band_eV": 3.08}, {"charges": "+1/0", "above_valence_band_eV": 1.93, "below_conduction_band_eV": 1.79}, {"charges": "0/-1", "above_valence_band_eV": 2.35, "below_conduction_band_eV": 1.38}, {"charges": "-1/-2", "above_valence_band_eV": 3.58, "below_conduction_band_eV": 0.15}]}, "ground_state": {"method": "r²SCAN", "program": "our DFT code", "energy_above_hull_meV_per_atom": 4, "magnetic_order": "none"}, "notes_on_the_results": {"notes": ["VASP then ran HSE06 on five of the defect's structures and on the perfect cell, with the atoms held. Those are the states that were stable in r²SCAN or might become so, and the hybrid hasn't tested any other charge. The valence-band top is the perfect cell's highest level, moved by r²SCAN's step from its k-point to the true top, and the gap of 3.7 eV is HSE06's by our DFT code.", "As the Fermi level rises through the gap, the defect's charge goes from +2 to +1, then 0, then −1, then −2. (+2/+1) lies 0.65 eV above the valence-band top and 3.08 eV below the conduction-band bottom. (+1/0) lies 1.93 eV above the valence-band top and 1.79 eV below the conduction-band bottom. (0/−1) lies 2.35 eV above the valence-band top and 1.38 eV below the conduction-band bottom. (−1/−2) lies 3.58 eV above the valence-band top and 0.15 eV below the conduction-band bottom.", "Counting from the valence-band top, the study from r²SCAN's energies, in the same gap, has (+2/+1) at 0.52 eV; (+1/0) at 2.01 eV; (0/−1) at 2.24 eV; (−1/−2) at 3.56 eV.", "At a charge of +2, it has 4 N at 1.55 to 1.59 Å, where Al had 4 N at 1.90 Å. At a charge of +1, with one unpaired electron and 73% of the atoms' spin on two N, it has 3 N at 1.49 Å, where Al had 4 N at 1.90 Å, and lies 0.4 Å off the site. At a charge of 0, it has 3 N at 1.54 Å, where Al had 4 N at 1.90 Å, and lies 0.3 Å off the site. At a charge of −1, with one unpaired electron and 73% of the atoms' spin on one N, it has 2 N at 1.47 to 1.51 Å, where Al had 4 N at 1.90 Å, and lies 0.5 Å off the site, and one N atom has moved 0.8 Å away from the defect's site. At a charge of −2, it has 2 N at 1.57 Å, where Al had 4 N at 1.90 Å, and lies 1.0 Å off the site, and one N atom has moved 0.8 Å away from the defect's site.", "That near the conduction-band bottom, and at so high a charge, (−1/−2) may not lie in the gap at all, given the error of the correction for the cell's size.", "HSE06 often makes so wide a gap too narrow, by a few tenths of an eV or, in the widest, by over 2 eV, so levels may lie further from one edge or both than is given, and one just inside the true gap may be missed.", "Another form of this crystal is 1 meV per atom lower, so this one may be unstable to a distortion that this supercell can't hold."]}, "run_times": {"this_property": ["Our DFT code, r²SCAN single point (8 atoms, 120 k-points): 7 s on 4 vCPUs (AMD EPYC).", "Our DFT code, HSE06 single point (8 atoms, 135 k-points): 28 s on 16 vCPUs (AMD EPYC).", "Our DFT code, r²SCAN single point with band energies (8 atoms, 243 k-points, bands at 4 k-points): 7 s on 4 vCPUs (AMD EPYC).", "Our DFT code, r²SCAN DFPT Γ-point phonons, permittivity and Born charges with their ground state (8 atoms, 200 k-points, further k-points of its own for the field's response): 19 s on 16 vCPUs (AMD EPYC).", "pydefect, finite-size charge corrections, 20 runs: 2 to 3 s each on 4 vCPUs, summing to 42 s.", "Its runs, timed or not, include those on the perfect crystal, and the semilocal search for the defect's structures."]}}